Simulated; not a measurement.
{"formula": "Ba3Sb", "space_group": "Pnma", "property": "Bader charges", "method": {"name": "r²SCAN+rVV10, with Bader's analysis of the density", "program": "our DFT code", "known_error": "In our tests on over 100 crystals, our DFT code's and VASP's mean charges of an element differed by 0.01 e in the median, and by about 0.3 e at most, in perchlorates, where our DFT code's match a calculation with all the electrons."}, "notes": ["Sites are numbered by element in the order of the structure's list, and are given only where an element's atoms differ by 0.05 e or more.", "A range is over the atoms of one site, which the magnetic order or its distortion makes unlike.", "A Bader charge is not an oxidation state: in a salt it's usually smaller, and in an alloy it also counts how the atoms share the space.", "Our own script averages the atoms' charges, and gives any maximum of the density on a bond between two like atoms of a non-metal or metalloid to those atoms.", "Electrons between the atoms, as in an electride, count as an atom's unless the density has a maximum there.", "The values leave out spin–orbit coupling."], "caution": "The crystal's structure or ground state is in some doubt; see the notes after the results.", "values": {"mean_charges_e": {"Ba": 0.66, "Sb": -1.98}, "charges_of_unlike_sites_e": {"Ba1": 0.66, "Ba2": {"from": 0.6, "to": 0.72}}, "mean_basin_volumes_Å3": {"Ba": 45.5, "Sb": 57.6}}, "structure": {"cell": {"a": 9.21, "b": 11.096, "c": 7.595}, "sites": [["Ba", "4c", 0.0256, 0.25, 0.1316], ["Ba", "8d", 0.1707, 0.0555, 0.651], ["Sb", "4c", 0.3721, 0.25, 0.9274]], "relaxed_in": "r²SCAN+rVV10", "starting_structure": "a calculated one from the Alexandria database"}, "ground_state": {"method": "r²SCAN+rVV10", "program": "our DFT code", "energy_above_hull_meV_per_atom": 40, "magnetic_order": "antiferromagnetic", "kind_of_order_is_decided_in_this_method": false}, "notes_on_the_results": {"notes": ["The remaining notes are on the crystal's structure and ground state.", "The magnetic order is undecided, since the lowest states are too close to rank with confidence. DFT often gives a metal weak moments that the real one lacks, so this one's may not be real.", "In its magnetic order, a distortion shifts atoms by up to 0.04 Å, which is averaged out in the structure that is given."]}, "run_times": {"this_property": ["Our DFT code, r²SCAN+rVV10 single point with Bader charges, with its SCF unconverged (16 atoms, 120 k-points, spin-polarised): 19 min on 16 vCPUs (AMD EPYC).", "Our DFT code, r²SCAN+rVV10 single point with Bader charges (16 atoms, 120 k-points, spin-polarised): 13 min on 32 vCPUs (AMD EPYC).", "Together these used 12 vCPU-hours."]}}